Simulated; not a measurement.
{"subject": "A step of wet etching: the Ga–N bond of Ga(OH)₂(H₂O)–NHGa(OH)₂(H₂O), attacked in water by oxalic acid, with 3 further water molecules", "context": "The cluster is a free molecule that stands for one site of GaN, with no lattice to hold it. A metal starts with at most four neighbours here, fewer than it has in many solids, and so may react far more easily than its film. Its levels include its uptake of water, which is taken to be fast, so they aren't like for like with a nonmetal's. It can take up only the case's own few waters, which it shares with any second metal, so it may still have too few. The etchant is met in oxalic acid. Clusters and etchants are crossed systematically, so this needn't be a workable etch, and one step's rate isn't a film's etch rate.", "cluster_smiles": "[OH][Ga]([OH])(<-[OH2])[NH:2][Ga:1]([OH])([OH])<-[OH2]", "etchant_smiles": "[OH:3]C(=O)C(O)=O", "numbered_atoms": "1 is the centre, 2 leaves it, and 3 or an atom like it attacks. Protons on N, O, S and halogens are free to move, so the names are of the starting forms.", "total_charge": 0, "method": {"search": "A learned potential (OrbMol-v2), with a correction for the solvent that we fitted to DFT, searched at random for the complexes, intermediates and saddles, with protons passing directly or by way of the other molecules. It kept only paths on which the named etchant breaks the named bond, though a water may bind the centre too, and which leave the cluster's other bonds whole. So an attack by another of the molecules, on another bond or on a capping group may be faster. It also left out structures with a further bridge to a metal, which can be much lower. Most of that search ran on a quicker network that we taught to copy the potential, which then refined the lowest. A second search tried more of the waters on each metal, and other ways of sharing them and their protons, at the minima and saddles of the likelier paths, and a third did so again at those that then seemed to decide the barrier. DFT converged those that seemed clearly lower, and ωB97M-V chose among them. B3LYP-D4 binds each of a metal's ligands about 10 kJ/mol more weakly than ωB97M-V. That, and its liking for H₃O⁺, were then allowed for in choosing those forms, the paths and the side wells. All structures are closed shells, so no path by way of radicals, or of the solid's own electrons and holes, was searched.", "structures_and_vibrations": "B3LYP-D4 in PySCF, in a C-PCM continuum of water with SMD's radii (but at least 2 Å for metals), then converged the lowest candidates, followed each saddle downhill to both its ends by relaxations in short steps, and gave the vibrations, by differences of its forces. Its basis is def2-SVP on H to F, and def2-TZVP on heavier atoms without the main groups' f functions, with diffuse functions on N, chalcogens and halogens. Every structure, vibration and energy here is from DFT or beyond. ", "energies": "Final energies are single points by PySCF, in the def2-TZVPD basis with density fitting, in SMD's continuum of water at 25 °C, with SMD18's radii for Br and I and at least 2 Å for each metal. Elements past Kr have def2's scalar-relativistic core potentials, and there is no other relativity, no spin–orbit coupling and no counterpoise correction. The second continuum is C-PCM, with 1.2 times the van der Waals radii (1.32 Å for H, and at least 2.4 Å for metals) and no surface tensions. The values in a vacuum are on the same structures. There most ions with two or more negative charges don't bind their last electrons, which only the basis holds in. CCSD(T) is a composite estimate of its basis limit in a vacuum, with ωB97M-V's solvation energy added: Hartree–Fock in quadruple zeta, MP2's correlation extrapolated from triple and quadruple zeta (both by PySCF), and Psi4's DLPNO-CCSD(T) less its local MP2 in triple zeta, with its normal cut-offs, but for a tight one on pairs and looser ones on triples. The bases are jun-cc-pV(n+d)Z for H, B to F and Al to Cl, cc-pwCVnZ for the d block, and aug-cc-pwCVnZ less its highest diffuse shell for the heavier p block, with core potentials from Cu on. The d block's outer cores and the heavier p block's d shells are correlated, and other cores are frozen. On 14 small reactions of ours, the local approximation was 0.014 eV (0.6% of their mean size) from canonical CCSD(T) on average, and at most 0.04 eV (3%), and bound every complex a little too weakly.", "charges_and_bond_orders": "Charges, Wiberg's bond orders (both in intrinsic atomic orbitals) and frontier levels are ωB97M-V's in SMD. Atoms are numbered by their lines in that point's own structure, and angles are in degrees.", "free_energies": "A free energy adds to each method's energy the zero-point and thermal terms of a rigid rotor and harmonic oscillator, with Grimme's free-rotor entropy for soft modes, at 1 mol/L. Each state is the lowest arrangement that was found for it, with no symmetry number or entropy of conformers, so values are for one bond. Changes of conformer and of hydrogen bonds, the moves of protons away from an intermediate's centre or within the reactants' and products' complexes, and a metal's uptake of water are all taken to be fast.", "barriers_and_rates": "The barrier is the largest rise in free energy along the path, from the separate reactants, their complex, or any intermediate that is reached before that rise's top. B3LYP-D4, with estimated thermal terms, judges which minima off the path are so reached. But where such a minimum seemed deep enough to raise the barrier, and its way in lay within about 30 kJ/mol of that top, ωB97M-V at 25 °C settles it for all methods. Every method's barrier is along the path that is lowest by ωB97M-V, which needn't be its own lowest. Rates are Eyring's, with no tunnelling or recrossing. The continuum is that of pure water at 25 °C at every temperature, which is a rough stand-in for a hot or concentrated bath, and its own entropy is counted in the energy. Bringing molecules together costs a gas's entropy here, so a barrier from the separate reactants probably grows too fast with temperature, by roughly 15 kJ/mol in 100 K, and these rates give no reliable activation energy."}, "known_errors": "These calculations missed their check against measurements, in every method. On 31 measured rates of molecules in water, ωB97M-V's barriers are 13 kJ/mol (17%) off on average, which is over a hundredfold in rate. It orders 49 of 53 clearly different pairs of molecules' rates rightly, but its differences are about as far off as the measured ones are large. Against 19 etch rates of Si, Ge and their compounds, each taken as one site's barrier, it's 27 kJ/mol (30%) off, and orders only 16 of 21 clear pairs rightly, so it doesn't predict selectivities. Its 22 activation energies are 30 kJ/mol (51%) too low on average. No molecule tested an oxidation, fluoride's attack on Si, or any bond of Si or Ge but Si–O, and nothing tested HfO₂, ZrO₂, a low-k film or any III–V compound but AlN. For metals, ωB97M-V's barriers are 15 kJ/mol (29%) too low on average for eight exchanges on dissolved Al and Ga. Against nine etch rates of metals' oxides they are 44 (54%) too low, and order only 8 of 14 clear pairs rightly. In our own tests, three new searches in place of the one, with an earlier and less thorough way of following them up, moved 102 barriers by 4 kJ/mol (6%) on average, 13 of them by over 10, and by at most 26. Converging and vibrating the structures again in a triple-zeta basis on every atom moved 21 smaller cases' barriers by 1.2 kJ/mol (1.4%) on average, and by at most 4. The forces leave out the grid's response. Adding it, on a finer grid, moved 34 structures' free energies by 0.3 kJ/mol on average (0.4% of a typical barrier), and by at most 3.", "separate_reactants": {"about": "The zero of every level is the cluster alone at 1 mol/L, and the etchant together with its waters at 1 mol/L, each in the continuum. The cluster's form has NH₂(Ga)(Ga) and OH(Ga) in place of the named form's NH(Ga)(Ga) and OH₂(Ga), since none was found that is clearly lower by ωB97M-V. Its metal has taken up no more water there, so the other levels include any that it then binds.", "cluster": {"centre": "Ga6", "centre's_charge": 1.39, "centre's_neighbours": [{"atoms": "Ga6–N5", "group": "NH₂(Ga), which leaves", "length_ang": 1.963, "bond_order": 0.54, "charge": -0.96, "hydrogen_bonds_accepted": 0}, {"atoms": "Ga6–O7", "group": "OH₂", "length_ang": 1.975, "bond_order": 0.42, "charge": -0.71, "hydrogen_bonds_accepted": 0, "angle_from_the_leaving_atom": 96}, {"atoms": "Ga6–O8", "group": "OH", "length_ang": 1.833, "bond_order": 0.71, "charge": -0.95, "hydrogen_bonds_accepted": 0, "angle_from_the_leaving_atom": 109}, {"atoms": "Ga6–O9", "group": "OH", "length_ang": 1.825, "bond_order": 0.74, "charge": -0.92, "hydrogen_bonds_accepted": 0, "angle_from_the_leaving_atom": 119}], "highest_filled_eV": -10.765, "lowest_empty_eV": 0.337}, "etchant_with_its_waters": {"molecules": "C₂H₂O₄ + 3 H₂O", "highest_filled_eV": -10.812, "imaginary_modes_counted_as_real_per_cm": ["71i"]}}, "mechanism": "binding first: the metal takes a new group, beside its waters or in place of one, and the bond breaks afterwards", "lowest_path_found": [{"point": "the reactants' complex", "molecules": "Ga₂H₁₂NO₇⁺ + C₂HO₄⁻ + 2 H₂O", "free_energy_at_25_C_kJ_per_mol": {"ωB97M-V": -26.6, "PBE0-D3(BJ)": -30.9, "r²SCAN-D4": -38.0, "LC-ωPBE-D3(BJ)": -24.2, "ωB97M-V in C-PCM": -15.4}, "energy_without_thermal_terms_by_ωB97M-V_kJ_per_mol": -107.2, "centre": "Ga6", "centre's_charge": 1.36, "centre's_neighbours": [{"atoms": "Ga6–N5", "group": "NH₂(Ga), which leaves", "length_ang": 1.975, "bond_order": 0.51, "charge": -0.96, "hydrogen_bonds_accepted": 0}, {"atoms": "Ga6–O7", "group": "OH", "length_ang": 1.861, "bond_order": 0.61, "charge": -0.84, "hydrogen_bonds_accepted": 1, "angle_from_the_leaving_atom": 111}, {"atoms": "Ga6–O8", "group": "OH", "length_ang": 1.878, "bond_order": 0.59, "charge": -0.85, "hydrogen_bonds_accepted": 2, "angle_from_the_leaving_atom": 102}, {"atoms": "Ga6–O9", "group": "OH", "length_ang": 1.839, "bond_order": 0.72, "charge": -0.93, "hydrogen_bonds_accepted": 0, "angle_from_the_leaving_atom": 113}]}, {"point": "saddle 1", "what": "Between the two ends of its descents, Ga6–O15 forms and H28 moves from O10 to O7.", "unstable_mode_per_cm": "98i", "that_mode_mostly_changes": ["O7–H28", "O10–H28"], "free_energy_at_25_C_kJ_per_mol": {"ωB97M-V": -18.4, "PBE0-D3(BJ)": -6.1, "r²SCAN-D4": -27.6, "LC-ωPBE-D3(BJ)": -5.8, "ωB97M-V in C-PCM": -22.4}, "energy_without_thermal_terms_by_ωB97M-V_kJ_per_mol": -100.6, "centre": "Ga6", "centre's_charge": 1.27, "centre's_neighbours": [{"atoms": "Ga6–N5", "group": "NH₂(Ga), which leaves", "length_ang": 2.004, "bond_order": 0.5, "charge": -0.93, "hydrogen_bonds_accepted": 0}, {"atoms": "Ga6–O7", "group": "OH", "length_ang": 1.921, "bond_order": 0.54, "charge": -0.82, "hydrogen_bonds_accepted": 1, "angle_from_the_leaving_atom": 164}, {"atoms": "Ga6–O8", "group": "OH₂", "length_ang": 2.106, "bond_order": 0.34, "charge": -0.7, "hydrogen_bonds_accepted": 0, "angle_from_the_leaving_atom": 91}, {"atoms": "Ga6–O9", "group": "OH", "length_ang": 1.909, "bond_order": 0.57, "charge": -0.89, "hydrogen_bonds_accepted": 1, "angle_from_the_leaving_atom": 91}, {"atoms": "Ga6–O15", "group": "O(C)", "length_ang": 2.265, "bond_order": 0.25, "charge": -0.63, "hydrogen_bonds_accepted": 1, "angle_from_the_leaving_atom": 80}, {"atoms": "Ga6–O16", "group": "OH₂", "length_ang": 2.086, "bond_order": 0.34, "charge": -0.7, "hydrogen_bonds_accepted": 0, "angle_from_the_leaving_atom": 98}], "other_changing_bonds": [{"atoms": "O7–H28", "length_ang": 1.355, "bond_order": 0.29}, {"atoms": "O10–H28", "length_ang": 1.104, "bond_order": 0.54}]}, {"point": "intermediate 1", "what": "an intermediate with the bond whole, and a new group other than water on the metal", "molecules": "Ga₂C₂H₁₃NO₁₁ + 2 H₂O", "free_energy_at_25_C_kJ_per_mol": {"ωB97M-V": -37.1, "PBE0-D3(BJ)": -27.6, "r²SCAN-D4": -42.4, "LC-ωPBE-D3(BJ)": -27.6, "ωB97M-V in C-PCM": -35.7}, "energy_without_thermal_terms_by_ωB97M-V_kJ_per_mol": -120.1, "centre": "Ga6", "centre's_charge": 1.27, "centre's_neighbours": [{"atoms": "Ga6–N5", "group": "NH₂(Ga), which leaves", "length_ang": 2.023, "bond_order": 0.48, "charge": -0.94, "hydrogen_bonds_accepted": 0}, {"atoms": "Ga6–O7", "group": "OH₂", "length_ang": 2.069, "bond_order": 0.36, "charge": -0.7, "hydrogen_bonds_accepted": 0, "angle_from_the_leaving_atom": 173}, {"atoms": "Ga6–O8", "group": "OH", "length_ang": 1.897, "bond_order": 0.59, "charge": -0.9, "hydrogen_bonds_accepted": 1, "angle_from_the_leaving_atom": 93}, {"atoms": "Ga6–O9", "group": "OH₂", "length_ang": 2.079, "bond_order": 0.35, "charge": -0.69, "hydrogen_bonds_accepted": 0, "angle_from_the_leaving_atom": 94}, {"atoms": "Ga6–O15", "group": "O(C)", "length_ang": 2.003, "bond_order": 0.4, "charge": -0.59, "hydrogen_bonds_accepted": 0, "angle_from_the_leaving_atom": 92}, {"atoms": "Ga6–O17", "group": "OH₂", "length_ang": 2.104, "bond_order": 0.35, "charge": -0.71, "hydrogen_bonds_accepted": 0, "angle_from_the_leaving_atom": 88}]}, {"point": "saddle 2", "what": "Between the two ends of its descents, Ga6–O10 forms.", "unstable_mode_per_cm": "73i", "that_mode_mostly_changes": ["Ga6–O10"], "free_energy_at_25_C_kJ_per_mol": {"ωB97M-V": -33.9, "PBE0-D3(BJ)": -31.1, "r²SCAN-D4": -39.2, "LC-ωPBE-D3(BJ)": -27.3, "ωB97M-V in C-PCM": -33.3}, "energy_without_thermal_terms_by_ωB97M-V_kJ_per_mol": -116.6, "centre": "Ga6", "centre's_charge": 1.35, "centre's_neighbours": [{"atoms": "Ga6–N5", "group": "NH₂(Ga), which leaves", "length_ang": 1.962, "bond_order": 0.55, "charge": -0.94, "hydrogen_bonds_accepted": 0}, {"atoms": "Ga6–O7", "group": "OH", "length_ang": 1.868, "bond_order": 0.6, "charge": -0.87, "hydrogen_bonds_accepted": 1, "angle_from_the_leaving_atom": 109}, {"atoms": "Ga6–O8", "group": "OH", "length_ang": 1.851, "bond_order": 0.66, "charge": -0.88, "hydrogen_bonds_accepted": 1, "angle_from_the_leaving_atom": 103}, {"atoms": "Ga6–O10", "group": "O(C)", "length_ang": 2.831, "bond_order": 0.07, "charge": -0.64, "hydrogen_bonds_accepted": 1, "angle_from_the_leaving_atom": 70}, {"atoms": "Ga6–O14", "group": "O(C)", "length_ang": 1.909, "bond_order": 0.52, "charge": -0.64, "hydrogen_bonds_accepted": 0, "angle_from_the_leaving_atom": 124}]}, {"point": "intermediate 2", "what": "an intermediate with the bond whole, and a new group other than water on the metal", "molecules": "Ga₂C₂H₁₁NO₁₀ + 3 H₂O", "free_energy_at_25_C_kJ_per_mol": {"ωB97M-V": -80.4, "PBE0-D3(BJ)": -75.0, "r²SCAN-D4": -85.4, "LC-ωPBE-D3(BJ)": -74.5, "ωB97M-V in C-PCM": -77.0}, "energy_without_thermal_terms_by_ωB97M-V_kJ_per_mol": -166.7, "centre": "Ga6", "centre's_charge": 1.3, "centre's_neighbours": [{"atoms": "Ga6–N5", "group": "NH₂(Ga), which leaves", "length_ang": 2.0, "bond_order": 0.5, "charge": -0.94, "hydrogen_bonds_accepted": 0}, {"atoms": "Ga6–O7", "group": "OH₂", "length_ang": 2.023, "bond_order": 0.38, "charge": -0.7, "hydrogen_bonds_accepted": 0, "angle_from_the_leaving_atom": 100}, {"atoms": "Ga6–O8", "group": "OH₂", "length_ang": 2.084, "bond_order": 0.35, "charge": -0.7, "hydrogen_bonds_accepted": 0, "angle_from_the_leaving_atom": 90}, {"atoms": "Ga6–O9", "group": "OH₂", "length_ang": 2.032, "bond_order": 0.4, "charge": -0.71, "hydrogen_bonds_accepted": 0, "angle_from_the_leaving_atom": 91}, {"atoms": "Ga6–O10", "group": "O(C)", "length_ang": 1.998, "bond_order": 0.42, "charge": -0.64, "hydrogen_bonds_accepted": 0, "angle_from_the_leaving_atom": 92}, {"atoms": "Ga6–O14", "group": "O(C)", "length_ang": 1.99, "bond_order": 0.42, "charge": -0.63, "hydrogen_bonds_accepted": 0, "angle_from_the_leaving_atom": 174}]}, {"point": "held point 1", "what": "No lower saddle was found for this part, in which Ga6–N5 breaks. In its place this is the structure relaxed with N5–Ga6 held apart, from which DFT falls to the bonded side when it's let go.", "force_left_on_that_bond_eV_per_ang": 0.05, "free_energy_at_25_C_kJ_per_mol": {"ωB97M-V": -3.3, "PBE0-D3(BJ)": 1.4, "r²SCAN-D4": -7.9, "LC-ωPBE-D3(BJ)": 5.9, "ωB97M-V in C-PCM": 1.0}, "energy_without_thermal_terms_by_ωB97M-V_kJ_per_mol": -75.1, "centre": "Ga6", "centre's_charge": 1.35, "centre's_neighbours": [{"atoms": "Ga6–N5", "group": "NH₂(Ga), which leaves", "length_ang": 3.528, "bond_order": 0.04, "charge": -1.02, "hydrogen_bonds_accepted": 0}, {"atoms": "Ga6–O7", "group": "OH₂", "length_ang": 1.945, "bond_order": 0.46, "charge": -0.71, "hydrogen_bonds_accepted": 0, "angle_from_the_leaving_atom": 74}, {"atoms": "Ga6–O8", "group": "OH", "length_ang": 1.834, "bond_order": 0.71, "charge": -0.93, "hydrogen_bonds_accepted": 0, "angle_from_the_leaving_atom": 172}, {"atoms": "Ga6–O9", "group": "OH₂", "length_ang": 2.004, "bond_order": 0.4, "charge": -0.7, "hydrogen_bonds_accepted": 0, "angle_from_the_leaving_atom": 86}, {"atoms": "Ga6–O10", "group": "O(C)", "length_ang": 1.979, "bond_order": 0.41, "charge": -0.61, "hydrogen_bonds_accepted": 1, "angle_from_the_leaving_atom": 65}, {"atoms": "Ga6–O14", "group": "O(C)", "length_ang": 1.992, "bond_order": 0.42, "charge": -0.62, "hydrogen_bonds_accepted": 1, "angle_from_the_leaving_atom": 74}]}, {"point": "the products' complex", "molecules": "GaC₂H₇O₈ + GaH₆NO₃ + 2 H₂O", "free_energy_at_25_C_kJ_per_mol": {"ωB97M-V": -104.4, "PBE0-D3(BJ)": -93.1, "r²SCAN-D4": -110.3, "LC-ωPBE-D3(BJ)": -94.4, "ωB97M-V in C-PCM": -115.1}, "energy_without_thermal_terms_by_ωB97M-V_kJ_per_mol": -178.5, "centre": "Ga6", "centre's_charge": 1.3, "centre's_neighbours": [{"atoms": "Ga6–N5", "group": "NH₃(Ga), which leaves", "length_ang": 4.955, "bond_order": 0, "charge": -0.79, "hydrogen_bonds_accepted": 0}, {"atoms": "Ga6–O7", "group": "OH₂", "length_ang": 2.132, "bond_order": 0.3, "charge": -0.68, "hydrogen_bonds_accepted": 0}, {"atoms": "Ga6–O8", "group": "OH₂", "length_ang": 2.012, "bond_order": 0.4, "charge": -0.72, "hydrogen_bonds_accepted": 0}, {"atoms": "Ga6–O9", "group": "OH", "length_ang": 1.886, "bond_order": 0.6, "charge": -0.9, "hydrogen_bonds_accepted": 1}, {"atoms": "Ga6–O10", "group": "O(C)", "length_ang": 2.005, "bond_order": 0.41, "charge": -0.63, "hydrogen_bonds_accepted": 0}, {"atoms": "Ga6–O14", "group": "O(C)", "length_ang": 1.997, "bond_order": 0.4, "charge": -0.61, "hydrogen_bonds_accepted": 0}, {"atoms": "Ga6–O18", "group": "OH₂", "length_ang": 2.012, "bond_order": 0.39, "charge": -0.72, "hydrogen_bonds_accepted": 0}], "imaginary_modes_counted_as_real_per_cm": ["45i"]}], "barrier": {"at_25_C_kJ_per_mol": {"ωB97M-V": 77.1, "PBE0-D3(BJ)": 76.4, "r²SCAN-D4": 77.5, "LC-ωPBE-D3(BJ)": 80.4, "ωB97M-V in C-PCM": 78.0}, "range_over_the_methods_kJ_per_mol": 4.0, "that_range_as_percent_of_ωB97M-V's_barrier": 5, "by_ωB97M-V_it_runs": "from intermediate 2 to held point 1", "its_parts_by_ωB97M-V_kJ_per_mol": {"energy_in_a_vacuum": 12.0, "the_continuum": 79.6, "zero_point_energy": -10.6, "thermal_enthalpy": 2.0, "minus_T_times_entropy": -5.9}, "the_same_rise_by_the_structures'_B3LYP-D4_kJ_per_mol": 81.5}, "rates": [{"celsius": 25, "barrier_by_ωB97M-V_kJ_per_mol": 77.1, "log10_of_the_rate_per_second_with_1_mol_per_L_of_etchant": {"ωB97M-V": -0.7, "PBE0-D3(BJ)": -0.6, "r²SCAN-D4": -0.8, "LC-ωPBE-D3(BJ)": -1.3, "ωB97M-V in C-PCM": -0.9}}, {"celsius": 80, "barrier_by_ωB97M-V_kJ_per_mol": 76.4, "log10_of_the_rate_per_second_with_1_mol_per_L_of_etchant": {"ωB97M-V": 1.6, "PBE0-D3(BJ)": 1.7, "r²SCAN-D4": 1.5, "LC-ωPBE-D3(BJ)": 1.1, "ωB97M-V in C-PCM": 1.4}}], "net_reaction": {"about": "That bond's reaction with the neutral reagent, between separate molecules in the continuum with no explicit water, each at 1 mol/L but for water, which is pure. The form of [OH][Ga]([OH])(<-[OH2])[NH][Ga]([OH])([OH])<-[OH2] that is used has NH₂(Ga)(Ga) and OH(Ga) in place of the named form's NH(Ga)(Ga) and OH₂(Ga), since none was found that is clearly lower by ωB97M-V. The form of [NH2][Ga]([OH])([OH])<-[OH2] that is used has NH₃(Ga) and OH(Ga) in place of the named form's NH₂(Ga) and OH₂(Ga), since none was found that is clearly lower by ωB97M-V. Against eight measured equilibria, ωB97M-V's net reactions are 28 kJ/mol (109%) too favourable for the four in which HF replaces a borate's OH, and 6 (47%) off on average for the rest.", "smiles": "O=C(O)C(=O)O + [OH][Ga]([OH])(<-[OH2])[NH][Ga]([OH])([OH])<-[OH2] >> O=C(O)C(=O)[O][Ga]([OH])([OH])<-[OH2] + [NH2][Ga]([OH])([OH])<-[OH2]", "free_energy_at_25_C_kJ_per_mol": {"ωB97M-V": -36.5, "PBE0-D3(BJ)": -33.6, "r²SCAN-D4": -34.7, "LC-ωPBE-D3(BJ)": -34.8, "CCSD(T)": -36.7, "ωB97M-V in C-PCM": -30.5}, "energy_without_thermal_terms_by_ωB97M-V_kJ_per_mol": -27.5}, "starts_in_the_search": 9140, "doubts": ["Some of these results are doubtful; see the notes after them."], "series": ["M(OH)₂(H₂O)–NHM(OH)₂(H₂O), in which what changes is the element M", "Ga(OH)₂(H₂O)–NHGa(OH)₂(H₂O) with each etchant"], "structures_ang": {"the separate cluster": ["O -0.517 -1.581 -1.218", "Ga 0.485 -1.435 0.378", "O -0.716 -1.233 1.777", "O 1.844 -2.663 0.526", "N 1.234 0.393 0.251", "Ga -0.198 1.701 -0.057", "O -0.881 0.864 -1.710", "O -1.450 1.530 1.270", "O 0.253 3.384 -0.599", "H -0.039 -2.058 -1.913", "H -1.351 -1.961 1.838", "H 1.505 -3.556 0.693", "H -1.798 1.090 -1.943", "H 1.934 0.441 -0.496", "H -0.809 -0.175 -1.631", "H -1.407 0.604 1.590", "H 0.181 4.025 0.124", "H 1.729 0.631 1.117"], "the reactants' complex": ["O -0.813 -2.151 1.381", "Ga -1.483 -1.349 -0.383", "O -2.830 -2.595 -0.384", "O -2.081 -0.599 -2.266", "N -1.536 0.495 0.262", "Ga -0.276 1.792 -0.533", "O 1.472 1.412 -0.019", "O -0.516 1.507 -2.374", "O -0.686 3.538 -0.128", "O 2.323 2.059 2.228", "C 1.789 1.439 3.248", "O 2.172 1.614 4.399", "C 0.619 0.481 2.960", "O 0.932 -0.715 2.674", "O -0.530 0.951 3.046", "O 1.075 -0.484 -3.213", "O 0.229 -1.837 -1.150", "O 2.263 -1.297 0.397", "H -1.535 -2.434 1.964", "H -3.437 -2.459 -1.126", "H -1.570 0.236 -2.490", "H -1.951 -1.215 -3.005", "H -2.480 0.860 0.096", "H 1.744 0.479 -0.118", "H -0.675 2.317 -2.882", "H -1.400 0.519 1.282", "H -0.447 3.759 0.784", "H 1.923 1.787 1.282", "H 0.551 0.343 -3.038", "H 0.772 -0.805 -4.076", "H 1.014 -1.739 -0.527", "H -0.183 -1.591 1.943", "H 0.505 -1.359 -2.000", "H 1.967 -1.145 1.327", "H 3.080 -1.815 0.436"], "saddle 1": ["O 0.854 3.079 2.289", "Ga -1.862 -1.782 -0.536", "O -3.525 -2.556 -0.385", "O -0.400 -2.749 -1.203", "N -1.550 0.074 -0.001", "Ga 0.125 0.962 -0.650", "O 1.865 1.771 -0.750", "O -0.557 2.827 0.048", "O -0.598 1.137 -2.408", "O 3.426 0.735 0.836", "C 3.043 -0.208 1.644", "O 3.821 -0.845 2.345", "C 1.514 -0.502 1.719", "O 1.163 -1.655 2.023", "O 0.744 0.476 1.474", "O 1.208 -0.766 -1.092", "O -2.128 -0.978 -2.486", "O -1.333 -2.460 1.410", "H 1.035 2.122 2.141", "H -4.077 -2.343 -1.151", "H -0.120 -3.441 -0.586", "H -1.510 2.906 0.213", "H -2.336 0.634 -0.345", "H 1.839 2.727 -0.598", "H -0.097 3.073 0.902", "H -1.571 0.148 1.017", "H 0.084 1.253 -3.085", "H 2.680 1.203 0.171", "H 1.707 -0.650 -1.915", "H 0.660 -1.620 -1.192", "H -1.517 -0.170 -2.602", "H 1.703 3.525 2.140", "H -1.901 -1.602 -3.193", "H -1.955 -2.198 2.109", "H -0.433 -2.128 1.697"], "intermediate 1": ["O 0.671 -2.838 -0.358", "Ga -1.046 -1.950 -0.410", "O -1.590 -1.508 1.307", "O -2.258 -3.099 -1.179", "N -0.715 -0.268 -1.327", "Ga 0.378 1.074 -0.281", "O 1.297 2.485 0.923", "O 1.802 1.053 -1.534", "O -0.552 2.720 -1.145", "O 1.724 -2.752 1.966", "C 1.999 -1.737 2.671", "O 2.494 -1.746 3.812", "C 1.686 -0.333 2.044", "O 1.976 0.694 2.687", "O 1.149 -0.356 0.891", "O 2.379 -1.537 -1.877", "O -1.167 1.107 1.145", "O -3.073 2.566 -0.226", "H 1.094 -2.753 0.578", "H -2.461 -1.872 1.524", "H -1.969 -3.393 -2.056", "H -0.438 2.746 -2.110", "H -0.246 -0.440 -2.222", "H 1.601 1.964 1.729", "H 2.565 1.562 -1.224", "H -1.619 0.150 -1.566", "H -1.528 2.770 -0.968", "H 0.692 3.174 1.244", "H 2.298 -1.720 -2.825", "H 2.206 -0.553 -1.777", "H -1.435 0.158 1.332", "H 1.325 -2.380 -0.979", "H -1.974 1.564 0.815", "H -3.750 2.095 -0.739", "H -3.518 3.350 0.135"], "saddle 2": ["O 1.413 0.668 -0.609", "Ga -0.402 1.369 -0.700", "O -0.834 2.709 -1.877", "O 0.230 2.762 0.738", "N -1.518 0.487 0.674", "Ga -0.553 -0.619 1.976", "O 1.282 -0.443 1.672", "O -1.105 0.083 3.597", "O 2.088 -1.327 -2.182", "O -0.772 -2.007 -0.482", "C 0.001 -2.918 -0.085", "O 0.950 -3.436 -0.707", "C -0.312 -3.408 1.359", "O -0.782 -2.504 2.172", "O -0.157 -4.582 1.674", "O -0.560 2.681 3.237", "O -0.941 -0.017 -2.085", "O 0.585 -0.242 -4.313", "H 1.644 -0.077 -1.254", "H -0.672 3.576 -1.478", "H -0.081 2.714 1.699", "H 1.191 2.891 0.766", "H -2.025 1.205 1.203", "H 1.719 0.023 2.400", "H -0.692 -0.351 4.358", "H -2.233 -0.082 0.211", "H 1.607 -1.138 -3.013", "H -0.416 -0.024 -2.925", "H 1.506 0.248 0.324", "H -1.370 3.196 3.372", "H -0.797 1.741 3.472", "H 1.659 -2.123 -1.790", "H -0.814 -0.913 -1.652", "H 0.180 -0.702 -5.065", "H 0.982 0.561 -4.687"], "intermediate 2": ["O 0.175 1.270 -3.132", "Ga 0.602 -0.215 -2.108", "O 0.766 -1.891 -2.894", "O 2.222 0.030 -1.184", "N -0.852 -0.298 -0.805", "Ga -0.492 -0.152 1.157", "O 1.490 -0.557 1.191", "O -0.730 -2.214 1.357", "O -0.049 1.821 0.961", "O -2.420 0.189 1.557", "C -2.701 0.339 2.803", "O -3.819 0.557 3.266", "C -1.462 0.218 3.751", "O -0.357 -0.019 3.138", "O -1.595 0.345 4.967", "O 2.489 2.305 0.273", "O 0.253 -3.504 -0.735", "O -0.882 2.992 -1.295", "H 0.915 1.594 -3.666", "H 0.098 -2.046 -3.579", "H 1.704 -1.453 1.494", "H 2.977 -0.412 -1.601", "H -1.517 0.446 -1.036", "H 1.921 -0.428 0.279", "H -1.658 -2.481 1.455", "H -1.363 -1.172 -0.964", "H -0.473 2.253 0.163", "H 0.457 -2.961 -1.543", "H -0.508 2.434 -2.028", "H 2.505 1.557 -0.374", "H 2.506 3.112 -0.265", "H 0.924 2.014 0.826", "H 1.073 -3.978 -0.531", "H -1.835 3.035 -1.468", "H -0.365 -2.728 0.571"], "held point 1": ["O -0.845 -1.131 2.247", "Ga -1.645 -1.429 0.456", "O -2.593 0.198 0.355", "O -2.726 -2.855 0.899", "N -0.284 -1.403 -0.821", "Ga 0.885 1.796 0.102", "O -0.020 2.019 -1.605", "O 1.725 3.347 0.605", "O -0.902 2.032 0.977", "O 1.264 0.347 1.395", "C 2.152 -0.513 1.012", "O 2.484 -1.518 1.632", "C 2.819 -0.171 -0.350", "O 2.388 0.926 -0.873", "O 3.673 -0.908 -0.829", "O 1.566 1.086 -3.522", "O -2.508 1.409 -2.000", "O 0.719 -3.038 3.136", "H -0.374 -1.938 2.624", "H -3.401 0.209 0.889", "H -0.996 1.774 -1.747", "H -2.942 -3.393 0.124", "H 0.142 -2.314 -0.989", "H 0.494 1.706 -2.404", "H 1.102 3.982 0.986", "H -0.593 -1.039 -1.723", "H -1.614 1.324 0.764", "H -0.124 -0.464 2.135", "H -0.840 2.073 1.946", "H 2.207 0.940 -2.796", "H 1.971 1.762 -4.088", "H -2.680 0.889 -1.168", "H -2.586 0.772 -2.727", "H 0.622 -3.892 2.687", "H 1.458 -2.583 2.669"], "the products' complex": ["O 0.327 -1.819 1.406", "Ga -0.956 -2.619 0.321", "O -0.985 -1.852 -1.373", "O -0.860 -4.462 0.306", "N -2.722 -2.238 1.156", "Ga 0.106 1.613 -0.158", "O -0.508 3.033 1.309", "O 0.561 0.215 -1.532", "O 1.558 2.752 -0.547", "O -1.224 2.432 -1.414", "C -2.412 1.950 -1.337", "O -3.376 2.290 -2.021", "C -2.572 0.832 -0.257", "O -1.508 0.588 0.415", "O -3.652 0.253 -0.109", "O 3.561 1.349 0.426", "O 3.071 -0.711 -1.280", "O 1.064 0.634 1.316", "H 1.002 -2.446 1.703", "H -0.821 -2.507 -2.067", "H -0.887 2.636 2.111", "H -0.042 -0.601 -1.500", "H -3.156 -1.382 0.763", "H 0.226 3.592 1.612", "H 1.496 -0.127 -1.468", "H -3.378 -3.013 1.015", "H -2.635 -2.097 2.168", "H -0.027 -4.774 -0.075", "H 1.608 2.944 -1.495", "H 2.946 2.024 0.011", "H 4.300 1.830 0.826", "H 3.444 -0.008 -0.697", "H 3.586 -0.665 -2.100", "H 2.041 0.715 1.218", "H 0.823 -0.358 1.347"]}, "notes_on_the_results": {"doubts": ["The highest point of the climb is held point 1, and no saddle, so the barrier is only a rough one."]}, "run_times": ["search by a learned potential (OrbMol-v2) plus a model of solvation (35 atoms): 1,053 s on 32 vCPUs (AMD EPYC).", "convergence of saddles, with the descents to their ends, by B3LYP-D4 in C-PCM water, in PySCF, 6 runs (35 atoms): 963 to 2,839 s each on 16 vCPUs (AMD EPYC, Intel Xeon).", "relaxation of the lowest candidates by B3LYP-D4 in C-PCM water, in PySCF, 8 runs (35 atoms): 376 to 1,340 s each on 16 vCPUs (AMD EPYC, Intel Xeon).", "search by a learned potential (OrbMol-v2) plus a model of solvation, 12 runs (11 to 35 atoms): 32 to 1,455 s each on 16 vCPUs (AMD EPYC, Intel Xeon).", "vibrations by B3LYP-D4 in C-PCM water, in PySCF, 18 runs (35 atoms): 867 to 1,553 s each on 32 vCPUs (AMD EPYC, Intel Xeon).", "def2-TZVPD single points in PySCF, in four functionals in SMD water, and in ωB97M-V also in C-PCM and a vacuum, 14 runs (35 atoms): 747 to 1,139 s each on 16 vCPUs (AMD EPYC, Intel Xeon).", "relaxed scan of a bond by B3LYP-D4 in C-PCM water, in PySCF (35 atoms): 10,311 s on 16 vCPUs (Intel Xeon).", "relaxation of the lowest candidates by B3LYP-D4 in C-PCM water, in PySCF, 2 runs (15 to 18 atoms): 242 to 310 s each on 8 vCPUs (AMD EPYC, Intel Xeon).", "vibrations by B3LYP-D4 in C-PCM water, in PySCF, 4 runs (15 to 18 atoms): 163 to 504 s each on 16 vCPUs (AMD EPYC).", "relaxation of the lowest candidates by B3LYP-D4 in C-PCM water, in PySCF, 5 runs (8 to 17 atoms): 131 to 302 s each on 4 vCPUs (AMD EPYC, Intel Xeon).", "def2-TZVPD single points in PySCF, in four functionals in SMD water, and in ωB97M-V also in C-PCM and a vacuum, 6 runs (8 to 18 atoms): 79 to 418 s each on 4 vCPUs (AMD EPYC, Intel Xeon).", "search by a learned potential (OrbMol-v2) plus a model of solvation (8 atoms): 61 s on 4 vCPUs (AMD EPYC).", "vibrations by B3LYP-D4 in C-PCM water, in PySCF, 2 runs (8 to 11 atoms): 72 to 186 s each on 4 vCPUs (AMD EPYC)."]}